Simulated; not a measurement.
{"formula": "FrCuCl2", "space_group": "Cmcm", "property": "band gap", "method": {"name": "HSE06, without phonons or spin–orbit coupling, but for the values that name the coupling", "program": "dft", "known_error": "In our tests on 80 compounds of Cu or Ag, HSE06 missed the measured gap by 0.35 eV on average, and was usually too narrow."}, "notes": ["The change that spin–orbit coupling makes to the gap is from HSE06 made self-consistent with it.", "The remaining notes are on the crystal's structure and ground state.", "Nearly all the compounds of Fr from which the hull is built are copies of like elements' compounds, so a missing competing phase is likelier than usual.", "r²SCAN binds monovalent Cu in halides too weakly against divalent Cu and the metal, by 0.3 to 0.5 eV for each Cu atom in our tests against measurement. So it makes the real CuCl, CuBr and CuI unstable, and halides with less Cu too stable."], "values": {"band_gap_eV": 3.59, "gap_type": "direct", "valence_top_at": "Γ", "conduction_bottom_at": "Γ", "least_direct_gap_eV": 3.59, "band_gap_with_spin_orbit_eV": 3.56, "least_direct_gap_with_spin_orbit_eV": 3.56}, "structure": {"cell": {"a": 4.141, "b": 18.122, "c": 5.77}, "sites": [["Fr", "4c", 0, 0.094, 0.25], ["Cu", "4c", 0, 0.3049, 0.25], ["Cl", "4c", 0, 0.429, 0.25], ["Cl", "4c", 0, 0.7522, 0.25]], "relaxed_in": "r²SCAN+rVV10", "starting_structure": "a guess, made by putting other elements into another crystal's structure, with its cell estimated from like compounds, by learned potentials and a fit to DFT's volumes"}, "ground_state": {"method": "r²SCAN+rVV10", "program": "dft", "energy_above_hull_meV_per_atom": 31, "band_gap_eV": 2.29, "band_gap_with_spin_orbit_eV": 2.25, "magnetic_order": "none"}, "run_times": {"this_property": ["HSE06 single point, 2 runs (8 atoms): 15 s (36 k-points) and 20 s (48 k-points) on 16 vCPUs (Intel Xeon).", "HSE06+SOC single point (8 atoms, 36 k-points): 4.3 min on 32 vCPUs (Intel Xeon).", "Together these used 2.4 vCPU-hours."]}}